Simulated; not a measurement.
{"formula": "Ca4Pd", "space_group": "I4_1/amd", "property": "orbital make-up of the electronic states", "method": {"name": "r²SCAN, with Löwdin's projections of the states", "program": "our DFT code", "known_error": "In our tests on 61 crystals, our DFT code and VASP agreed within 0.05 eV on a centre and 1 point on a share nine times in ten, but another choice of orbitals often changes a share by 10 to 60% of itself, and typically moves a centre by 0.1 eV, or by 0.3 for an early metal's d and 0.7 for a metal's p."}, "notes": ["Our DFT code projects the states on free atoms' orbitals, made orthogonal by Löwdin's method, and our own script averages over energy, so counts and shares are approximate.", "A shell's centre is the mean energy of the middle 80% of its filled states, over all its element's atoms, and its marks are the means around their 10% and 90% points. Its count includes its share of the bonds, so a formally empty shell has one too.", "Energies are from the Fermi level, and states are counted down to −12 eV. A shell may have gaps between its marks, so its centre is a mean and needn't be a level. Weight in a distant band can pull a mark far out, and the centre too.", "Densities of states are of both spins, and are converged to about 5%, except beside narrow peaks and in dips. Those at the Fermi level are averaged over about 0.1 eV, so beside a steep edge they take in its tail.", "The rest of the states lies in shells that aren't named, such as most elements' outer s, or in no orbital, as between the atoms. Most metals' empty p shells aren't projected on, so their neighbours' counts and shares take in part of that weight.", "The empty d shell of Ca is projected on for the shares, and not for the counts.", "The d shell of Ca is wide enough to take in part of the neighbours' states, so its weight at the Fermi level can be too high."], "values": {"filled_shells": {"Pd 4d": {"electrons_per_atom": 9.7, "centre_eV": -3.21, "lower_mark_eV": -3.4, "upper_mark_eV": -3.1}}, "states_at_the_fermi_level_per_eV_per_atom": 0.62, "mean_states_per_eV_per_atom_in_ranges_from_the_fermi_level": {"−1.5 to 0 eV": 0.55, "−0.3 to 0 eV": 0.6, "0 to 0.3 eV": 0.85, "0 to 1.5 eV": 1.08}, "shares_at_the_fermi_level_percent": {"Ca 3d": 60, "Pd 4d": 2, "the rest": 39}, "states_at_the_fermi_level_per_eV_per_atom_of_its_element": {"Ca 3d": 0.46, "Pd 4d": 0.054}}, "structure": {"origin_choice": 2, "cell": {"a": 9.227, "c": 8.317}, "sites": [["Ca", "16h", 0, 0.0506, 0.2027], ["Pd", "4a", 0, 0.75, 0.125]], "relaxed_in": "r²SCAN", "starting_structure": "a calculated one, made by putting other elements into a structure from the Materials Project or the Crystallography Open Database and relaxing it with the learned potential PET-OMat"}, "ground_state": {"method": "r²SCAN", "program": "our DFT code", "energy_above_hull_meV_per_atom": 21, "magnetic_order": "none"}, "notes_on_the_results": {"notes": ["Within 1.5 eV of the Fermi level the density of states, per eV and atom and averaged over about 0.1 eV, is highest (1.40) at +0.50 eV. Within 1.5 eV of the Fermi level it is lowest (0.38) at −1.45 eV."]}, "run_times": {"this_property": ["Our DFT code, r²SCAN single point with density of states, 2 runs (10 atoms, 6×6×6 k-mesh, 11×11×11 k-mesh for the density of states): 24 to 27 s each on 16 vCPUs (AMD EPYC).", "Of these, the runs added for the analysis of the shells (methods run: r²SCAN) used 7.2 vCPU-minutes.", "Of these, the runs added for the analysis of the Fermi level (methods run: r²SCAN) used 6.4 vCPU-minutes.", "A calculation may also rest on runs that weren't added for it."]}}